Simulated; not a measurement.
{"formula": "UOs4B4", "space_group": "I4_1/acd", "property": "relaxed structure and formation energy", "method": {"name": "r²SCAN", "program": "dft", "known_error": "On compounds of Pa to Cm in our tests, with or without rVV10, it missed over 50 measured formation enthalpies by 0.07 to 0.08 eV per atom and 147 volumes by 2.2% on average. Its competing phases and elements may have used any of our builds. Put on one zero, their energies agreed within 0.13 meV per atom in nine of ten, but about one magnetic run in fifty ended in another state."}, "notes": ["A learned potential took the relaxation's first steps, and DFT finished it. No distortion of lower symmetry was looked for, except any that an order of spins or orbitals brings, so the crystal may be unstable against one.", "The values with spin–orbit coupling rest on a further run, with no atom moved and the spins started along c. All the others leave it out. With Pa to Cm we haven't tested the coupling's effect on the formation energy against measurement, and it can differ much between functionals and between programs.", "The hull is built from a list of measured and predicted phases of these elements, in the same method. Most of those were relaxed by a learned potential and then loosely by DFT, which in a few left the potential's cell as it was.", "In our tests the cohesive energies of 22 transition metals missed by 0.4 eV per atom on average, and a compound carries its elements' errors in proportion.", "In our tests the cohesive energies of Th to Cm missed by up to 1 eV per atom.", "A real form can lie above another if it is made at high pressure or temperature. DFT can also misrank two forms, as r²SCAN puts rutile above anatase, and hcp Co above bcc.", "A partly filled 5f shell has several states in r²SCAN, and a calculation can end in one that is up to 0.1 eV per atom above the lowest, with another gap and another ranking of the magnetic orders. In our tests, r²SCAN's volumes for metals with moments on uranium ran from 4% too small to 7% too large.", "The moments on uranium are the spins alone, without the orbital moment, which opposes the spin and is usually as large or larger. The real moments on uranium, and their order, may be quite different, and in many such metals they vanish.", "Uranium has no stable isotope, so this crystal is radioactive.", "r²SCAN can give a metal moments that are too large, or that the real one lacks, and can choose the wrong order."], "caution": "Some of these results are doubtful; see the notes after them.", "values": {"formation_energy_eV_per_atom": -0.329, "energy_above_hull_meV_per_atom": 49, "cohesive_energy_eV_per_atom": 7.3, "band_gap_eV": 0.0, "states_at_fermi_level_per_eV_per_atom": 0.14, "unenhanced_sommerfeld_coefficient_mJ_per_K2_per_mol_of_atoms": 0.34, "density_g_per_cm3": 16.16, "volume_Å3_per_atom": 11.9, "magnetic_order": "antiferromagnetic", "kind_of_order_is_decided_in_this_method": true, "net_moment_μB_per_formula_unit": 0.0, "formation_energy_with_spin_orbit_eV_per_atom": -0.322, "band_gap_with_spin_orbit_eV": 0.0, "states_at_fermi_level_with_spin_orbit_per_eV_per_atom": 0.27, "dimensions_of_bonding": 3, "is_polar": false, "nearest_neighbours_Å": {"B–B": 1.8, "Os–B": 2.14, "U–Os": 2.93}, "neighbours": {"U": "12 Os (4 at 2.93, 4 at 3.18 and 4 at 3.25 Å) and 12 B (4 at 3.00, 4 at 3.04 and 4 at 3.20 Å)", "Os": "5 B at 2.14 to 2.28 Å, 6 Os at 2.73 to 3.14 Å and 3 U (1 at 2.93, 1 at 3.18 and 1 at 3.25 Å)", "B": "1 B at 1.80 Å, 5 Os at 2.14 to 2.28 Å and 3 U (1 at 3.00, 1 at 3.04 and 1 at 3.20 Å)"}, "lowest_mixture_of_other_formulas": [{"formula": "UOs3B2", "space_group": "P6/mmm", "share_of_atoms": 0.5, "formation_energy_eV_per_atom": -0.404, "structure_is_from": "the Materials Project"}, {"formula": "OsB", "space_group": "P-6m2", "share_of_atoms": 0.333, "formation_energy_eV_per_atom": -0.264, "structure_is_from": "the Materials Project"}, {"formula": "UOsB4", "space_group": "Cmmm", "share_of_atoms": 0.167, "formation_energy_eV_per_atom": -0.53, "structure_is_from": "the Materials Project"}], "energy_above_that_mixture_meV_per_atom": 49}, "structure": {"origin_choice": 2, "cell": {"a": 7.524, "c": 15.134}, "sites": [["U", "8b", 0, 0.25, 0.125], ["Os", "32g", 0.1136, 0.1009, 0.4364], ["B", "32g", 0.1451, 0.0821, 0.2931]], "relaxed_in": "r²SCAN", "before_relaxation": {"source": "a calculated one from the Materials Project", "space_group": "I4_1/acd", "origin_choice": 2, "cell": {"a": 7.548, "c": 15.123}, "sites": [["U", "8b", 0, 0.25, 0.125], ["Os", "32g", 0.1131, 0.0993, 0.4374], ["B", "32g", 0.1431, 0.0804, 0.2926]]}}, "notes_on_the_results": {"notes": ["The states at the Fermi level are averaged over about 0.1 eV. Its bands overlap so little that this average may be what gives it most of them, so they and the Sommerfeld coefficient are only rough.", "The formation energy is relative to α-U, hcp Os and α-rhombohedral B.", "Another structure of this formula, one built by analogy with a form of ThOs₄B₄, in space group P4_2/n, lies 39 meV per atom below the crystal. That structure has a formation energy of −0.368 eV per atom and 12.6 Å³ per atom, and is listed with 18 atoms in its primitive cell. On its own mesh of k-points, that structure's gap is zero in r²SCAN.", "The relaxed crystal is itself among the listed phases, one from the Materials Project, and the Materials Project or the COD lists a sample in its space group.", "It has no gap, as the valence and conduction bands overlap, by at least 0.11 eV. DFT can miss strong correlation in the 5f bands of uranium, so the real states at the Fermi level may be quite different.", "With spin–orbit coupling it has no gap, as the valence and conduction bands overlap by at least 0.07 eV. Without it there is none, as they overlap by at least 0.09 eV. The two overlaps come from different k-points, so a change in them needn't all be the coupling's."]}, "run_times": {"relaxation_and_ground_state": ["The learned potential PET-OMat, first guess at the structure, which DFT may not use (36 atoms): 8 s on 4 vCPUs (AMD EPYC).", "r²SCAN single point (36 atoms, 3×3×3 k-mesh, spin-polarised): 18 s on 4 vCPUs (AMD EPYC).", "r²SCAN single point, 13 runs: from 10 s (36 atoms, 147 k-points, light settings) to 2.3 min (72 atoms, 64 k-points, spin-polarised, light settings) on 16 vCPUs (Intel Xeon), summing to 11 min.", "r²SCAN relaxation, 2 runs (36 atoms, spin-polarised): 4.1 min (5×5×5 k-mesh, 7 steps) and 8.0 min (200 k-points, 4 steps) on 16 vCPUs (Intel Xeon).", "r²SCAN single point with band energies, 3 runs (36 atoms, 200 k-points, spin-polarised): from 78 s (bands at 15 k-points) to 2.9 min (bands at 21 k-points) on 16 vCPUs (Intel Xeon), summing to 6.9 min.", "r²SCAN single point with density of states (36 atoms, 75 k-points, 600-point k-mesh for the density of states, spin-polarised): 3.8 min on 16 vCPUs (Intel Xeon).", "r²SCAN+SOC single point with density of states (36 atoms, 75 k-points, 600-point k-mesh for the density of states): 3.5 min on 16 vCPUs (Intel Xeon).", "r²SCAN+SOC single point with band energies (36 atoms, 75 k-points, bands at 18 k-points): 85 s on 16 vCPUs (Intel Xeon).", "Together these used 10 vCPU-hours."]}}